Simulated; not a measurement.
{"formula": "ZrRuIrIn", "space_group": "F-43m", "property": "Mössbauer parameters", "of": {"nucleus": "193Ir"}, "method": {"name": "r²SCAN", "program": "dft", "known_error": "In our tests its isomer shifts missed 7 measured ones by 0.12 mm/s on average, of a range of 2.5, but none was in an alloy."}, "notes": ["The parameters are for atoms at rest. They are calculated with harder PAW data than usual. Velocities are for the γ ray of 73 keV.", "The isomer shift is against Ir metal, from the density at the nucleus by a straight line that is fitted to the measured shifts of 7 sites. So few sites make the known error itself unsure, and five of them are complex ions, which we calculated in salts of our own choice.", "The values leave out spin–orbit coupling."], "values": {"sites": {"Ir": {"isomer_shift_mm_per_s": -0.27, "quadrupole_splitting_mm_per_s": 0}}}, "structure": {"cell": {"a": 6.465}, "sites": [["Zr", "4a", 0, 0, 0], ["Ru", "4c", 0.25, 0.25, 0.25], ["Ir", "4d", 0.75, 0.75, 0.75], ["In", "4b", 0.5, 0.5, 0.5]], "relaxed_in": "r²SCAN", "starting_structure": "a calculated one from the Open Quantum Materials Database"}, "ground_state": {"method": "r²SCAN", "program": "dft", "energy_above_hull_meV_per_atom": 0, "magnetic_order": "none"}, "notes_on_the_results": {"notes": ["By Löwdin's projections, Ir's d orbitals hold 8.07 electrons. These counts move charge from anions to cations, so they compare only between sites with like neighbours, and to about 0.03 electron."]}, "run_times": {"this_property": ["r²SCAN single point with electric field gradients, 2 runs (4 atoms, 800 eV cutoff): 41 s (18×18×18 k-mesh) and 1.7 min (25×25×25 k-mesh) on 4 vCPUs (AMD EPYC).", "r²SCAN single point (4 atoms, 15×15×15 k-mesh): 16 s on 4 vCPUs (AMD EPYC).", "Together these used 11 vCPU-minutes."]}}